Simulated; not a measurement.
{"formula": "Li3Y2ScTe6", "space_group": "C2/m", "property": "band gap", "method": {"name": "HSE06, without phonons or spin–orbit coupling, but for the values that name the coupling", "program": "dft", "known_error": "In our tests on 150 semiconductors to which it gave 1 to 4 eV, HSE06 missed the measured gap by 0.3 eV on average, and was up to about 1 eV too narrow in ionic ones."}, "notes": ["HSE06's band edges were sought on its k-mesh, at points where the ground state's bands lie at or near their edges, and where its own levels pointed to a narrower gap. So a place that symmetry doesn't fix is usually taken from those bands, and is only rough.", "The change that spin–orbit coupling makes to the gap is from HSE06 made self-consistent with it.", "In our tests on 16 gaps under 4 eV, HSE06 with the coupling was 0.2 eV narrower than measured on average, and it can be 1 eV narrower in an ionic crystal.", "Coordinates of k are in the reciprocal axes of the conventional cell."], "values": {"band_gap_eV": 1.48, "gap_type": "indirect", "valence_top_at": "Γ", "conduction_bottom_at": "zone-boundary point k = (0, 1, 0)", "least_direct_gap_eV": 2.15, "least_direct_gap_at": "near k = (0, 0.67, 0)", "band_gap_with_spin_orbit_eV": 1.16, "least_direct_gap_with_spin_orbit_eV": 2.01}, "structure": {"cell": {"a": 7.392, "b": 12.804, "c": 7.407, "beta": 109.41}, "sites": [["Li", "2a", 0, 0, 0], ["Li", "4g", 0, 0.3319, 0], ["Y", "4h", 0, 0.1665, 0.5], ["Sc", "2d", 0, 0.5, 0.5], ["Te", "4i", 0.2618, 0, 0.7502], ["Te", "8j", 0.2448, 0.339, 0.7517]], "relaxed_in": "r²SCAN+rVV10", "starting_structure": "a calculated one from the Alexandria database"}, "ground_state": {"method": "r²SCAN+rVV10", "program": "dft", "energy_above_hull_meV_per_atom": 10, "band_gap_eV": 1.11, "band_gap_with_spin_orbit_eV": 0.82, "magnetic_order": "none"}, "run_times": {"this_property": ["HSE06 single point with band energies, 2 runs (12 atoms): 10 s (18 k-points, bands at 1 k-point) and 42 s (60 k-points, bands at 4 k-points) on 16 vCPUs (Intel Xeon).", "HSE06+SOC single point with band energies (12 atoms, 18 k-points, bands at 1 k-point): 55 s on 32 vCPUs (Intel Xeon).", "Together these used 43 vCPU-minutes."]}}